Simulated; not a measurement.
{"formula": "SrNiO3", "space_group": "Pm-3m", "property": "magnetocrystalline anisotropy and orbital moments", "method": {"name": "r²SCAN with spin–orbit coupling, by second variation with a local stand-in for r²SCAN's exchange–correlation kernel in the spins' response", "program": "dft", "known_error": "On 20 ferromagnetic metals in our tests, given their measured structures and orders, it had the measured easy direction for 15 and the anisotropy constant within a factor of two for 10, but another order can reverse its sign."}, "notes": ["The finest k-mesh has 686 points, with 44 empty bands and a smearing of 0.1 eV.", "The remaining notes are on the crystal's structure and ground state.", "r²SCAN+U can choose the wrong magnetic order, or give one to a crystal that really has none."], "caution": "The crystal's structure or ground state is in some doubt; see the notes after the results.", "structure": {"cell": {"a": 3.832}, "sites": [["Sr", "1a", 0, 0, 0], ["Ni", "1b", 0.5, 0.5, 0.5], ["O", "3c", 0, 0.5, 0.5]], "relaxed_in": "r²SCAN+U (U = 2.4 eV on Ni)", "starting_structure": "a calculated one from the Materials Project"}, "values": {"anisotropy_constant_MJ_per_m3": null}, "ground_state": {"method": "r²SCAN+U", "program": "dft", "energy_above_hull_meV_per_atom": 147, "magnetic_order": "ferrimagnetic"}, "notes_on_the_results": {"notes": ["None of the figures below is given as a value, since it is an oxide or a halide that comes out as a metal, which is often false and then spoils the anisotropy.", "Spin–orbit coupling is added to the collinear state by second variation. In r²SCAN the spin moments within atomic spheres are Ni 0.79, O −0.26 μB. This calculation leaves out the U, so its moments and gap differ from the ground state's.", "Orbital moments within atomic spheres, in second variation, with the spins along a, and positive where parallel to the atom's spin: Ni 0.036; O 0.004 μB.", "The remaining notes are on the crystal's structure and ground state.", "The crystal lies 147 meV per atom above another structure of this formula, one from our own calculations in space group Pnma.", "The crystal comes out as a metal with its U, which suits insulators: a U favours moments, and an order of charges or orbitals that would open a gap can be missed."]}, "run_times": {"this_property": ["r²SCAN single point with force-theorem magnetic anisotropy, 2 runs (5 atoms, 686 k-points, spin-polarised): 14 s each on 4 vCPUs (AMD EPYC)."]}}